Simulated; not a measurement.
{"formula": "Cr2MoF8", "space_group": "C2/m", "property": "lattice thermal conductivity", "of": {"temperature_K": 300}, "method": {"name": "harmonic phonons by finite displacements in r²SCAN+U", "program": "Our DFT code for the forces and phonopy 4.13 for the interpolation, with our own scripts for the force constants and sums", "known_error": "In our tests of r²SCAN, 11 of 136 crystals with a measured structure had an imaginary mode, and in 7 crystals whose lowest mode was at 20i to 73i cm⁻¹, VASP's lay within 9 cm⁻¹ of it."}, "notes": ["The electrons are smeared by 0.15 eV, which weakens any anomaly that comes from the Fermi surface.", "r²SCAN can invent an imaginary mode in a magnetic metal: in our test it gave a stable ferromagnet (hcp Co) a large one, in two programs.", "The k-points can move a metal's low modes far: in our tests a denser mesh raised one by half in one metal, and made a large imaginary one real in another.", "Wavevectors q are in the reciprocal axes of the conventional cell.", "The remaining notes are on the crystal's structure and ground state.", "r²SCAN+U can choose the wrong magnetic order, or give one to a crystal that really has none."], "caution": "Some of these results are doubtful; see the notes after them.", "structure": {"cell": {"a": 9.455, "b": 6.866, "c": 4.289, "beta": 91.69}, "sites": [["Cr", "4i", 0.3804, 0, 0.7473], ["Mo", "2a", 0, 0, 0], ["F", "4i", 0.1783, 0, 0.7389], ["F", "4i", 0.4091, 0, 0.2487], ["F", "8j", 0.1079, 0.2192, 0.2389]], "relaxed_in": "r²SCAN+U (U = 1 eV on Cr and 2.7 eV on Mo)", "starting_structure": "a calculated one from the Alexandria database"}, "values": {"conductivity_W_per_m_K": null}, "ground_state": {"method": "r²SCAN+U", "program": "our DFT code", "energy_above_hull_meV_per_atom": 96, "magnetic_order": "ferrimagnetic"}, "notes_on_the_results": {"notes": ["No conductivity was calculated, since the Boltzmann equation needs every phonon to be real.", "The imaginary modes weren't calculated again with more k-points, although too few can make one where the bands are steep.", "There are imaginary modes at 3 of the 6 wavevectors that were calculated. The lowest calculated mode is 261i cm⁻¹ at q = (1/2, 1/2, 1/2). It has 98% of its kinetic energy on F, and moves the atoms mostly along c. F moves furthest. So the crystal, as calculated, would distort at 0 K.", "The remaining notes are on the crystal's structure and ground state.", "The lowest calculated mixture of competing phases rests on the fitted energy of Mo, with which that metal's compounds are usually off by 0.1 eV for each of its atoms, and seldom by over 0.3. Alloys and other metal-rich compounds of Mo are left out in r²SCAN+U, and one of them might lower the mixture.", "The ground state's Fermi level lies about 0.8 eV above a gap of about 1.2 eV, with 1 electron between them for every 11 atoms, and about 0.6 eV below a gap of about 0.7 eV, with 1 hole between them for every 11 atoms.", "The crystal comes out as a metal with its U, which suits insulators: a U favours moments, and an order of charges or orbitals that would open a gap can be missed."]}, "run_times": {"this_property": ["Our DFT code, r²SCAN+U single point, 92 runs (spin-polarised): from 18 s (11 atoms, 512 k-points) to 1.8 min (22 atoms, 256 k-points) on 16 vCPUs (AMD EPYC), summing to 1.8 h.", "phonopy, phonon spectrum and thermal properties from given force constants (11 atoms): 3 s on 4 vCPUs (AMD EPYC).", "phonopy, phonon density of states from given force constants (11 atoms): 2 s on 4 vCPUs (AMD EPYC).", "Together these used 30 vCPU-hours."]}}